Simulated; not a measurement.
{"formula": "K3Co2H9", "space_group": "P6_3/mmc", "property": "orbital make-up of the electronic states", "method": {"name": "r²SCAN, with Löwdin's projections of the states", "program": "our DFT code", "known_error": "In our tests on 61 crystals, our DFT code and VASP agreed within 0.05 eV on a centre and 1 point on a share nine times in ten, but another choice of orbitals often changes a share by 10 to 60% of itself, and typically moves a centre by 0.1 eV, or by 0.3 for an early metal's d and 0.7 for a metal's p."}, "notes": ["Our DFT code projects the states on free atoms' orbitals, made orthogonal by Löwdin's method, and our own script averages over energy, so counts and shares are approximate.", "A shell's centre is the mean energy of the middle 80% of its filled states, over all its element's atoms, and its marks are the means around their 10% and 90% points. Its count includes its share of the bonds, so a formally empty shell has one too.", "Energies are from the valence-band top, and states are counted down to −12 eV, or −17 for K 3p. A shell may have gaps between its marks, so its centre is a mean and needn't be a level. Weight in a distant band can pull a mark far out, and the centre too.", "The shares of the highest filled and the lowest empty state are means over any states that are degenerate with them. Those within 0.3 eV can differ, since a flatter band nearby can outweigh that state.", "The rest of the states lies in shells that aren't named, such as most elements' outer s, or in no orbital, as between the atoms. Most metals' empty p shells aren't projected on, so their neighbours' counts and shares take in part of that weight.", "The remaining notes are on the crystal's structure and ground state.", "The gap in r²SCAN is typically 20 to 30% too narrow, by our tests."], "structure": {"cell": {"a": 5.561, "c": 13.65}, "sites": [["K", "2b", 0, 0, 0.25], ["K", "4f", "1/3", "2/3", 0.0829], ["Co", "4f", "1/3", "2/3", 0.669], ["H", "6h", 0.5354, 0.0708, 0.25], ["H", "12k", 0.2116, 0.4232, 0.6009]], "relaxed_in": "r²SCAN", "starting_structure": "a calculated one from the Alexandria database"}, "values": {"filled_shells": {"K 3p": {"electrons_per_atom": 6.0, "centre_eV": -13.28, "lower_mark_eV": -13.4, "upper_mark_eV": -13.2}, "Co 3d": {"electrons_per_atom": 7.9, "centre_eV": -1.06, "lower_mark_eV": -3.6, "upper_mark_eV": 0.0}, "H 1s": {"electrons_per_atom": 1.3, "centre_eV": -2.97, "lower_mark_eV": -5.3, "upper_mark_eV": -2.0}}, "shares_within_0.3_eV_of_the_valence_band_top_percent": {"Co 3d": 98, "the rest": 2}, "shares_within_0.3_eV_of_the_conduction_band_bottom_percent": {"Co 3d": 55, "H 1s": 28, "the rest": 17}, "shares_of_the_highest_filled_state_percent": {"Co 3d": 96, "the rest": 3}, "shares_of_the_lowest_empty_state_percent": {"Co 3d": 57, "H 1s": 22, "the rest": 21}}, "ground_state": {"method": "r²SCAN", "program": "our DFT code", "energy_above_hull_meV_per_atom": 0, "magnetic_order": "none"}, "notes_on_the_results": {"notes": ["The highest energy at which K 3p holds most of the states is −13.10 eV, and the next band begins 6.15 eV above that."]}, "run_times": {"this_property": ["Our DFT code, r²SCAN single point with density of states (28 atoms, 75 k-points, 576-point k-mesh for the density of states): 29 s on 16 vCPUs (Intel Xeon)."]}}